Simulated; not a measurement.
{"formula": "Pb7SnTe8", "space_group": "Fm-3m", "property": "a calculation that gave no result", "of": {"calculation": "a search for hops in a learned potential", "settings": {"ion": "Te", "by": "interstitial"}}, "method": {"name": "a search for hops in a learned potential, for the crystal as relaxed in r²SCAN+rVV10", "program": "UPET 0.3.1, and the DFT code"}, "notes": ["The remaining notes are on the crystal's structure and ground state.", "Without spin–orbit coupling, the gap in r²SCAN+rVV10 of a compound of Pb, Bi or Po can be far wider than the real one, as it is in PbTe and Bi₂Te₃.", "With spin–orbit coupling a gap in r²SCAN+rVV10 is usually too narrow, so it needn't be nearer the real one than the gap without."], "caution": "Some of these results are doubtful; see the notes after them.", "structure": {"cell": {"a": 12.943}, "sites": [["Pb", "4a", 0, 0, 0], ["Pb", "24d", 0, 0.25, 0.25], ["Sn", "4b", 0.5, 0.5, 0.5], ["Te", "8c", 0.25, 0.25, 0.25], ["Te", "24e", 0.2527, 0, 0]], "relaxed_in": "r²SCAN+rVV10", "starting_structure": "an ordered model of a disordered alloy, made by putting other elements into a structure from the Materials Project or the Crystallography Open Database and relaxing it with the learned potential PET-OMat"}, "ground_state": {"method": "r²SCAN+rVV10", "program": "dft", "energy_above_hull_meV_per_atom": 2, "magnetic_order": "none"}, "notes_on_the_results": {"notes": ["No barrier is given for interstitial Te, since the learned potential PET-MAD lets the extra Te bond to another, as a neutral atom would and an ion wouldn't, so it may have missed the ion's own hops. So DFT had no sound path to calculate. The search ran in the learned potential PET-MAD, in a supercell of 64 atoms that repeats every 12.9 Å, with the crystal's lattice held. The interstitial and its saddles were then relaxed again in a cell of 256 atoms (22.4 Å), whose energies are given. The potential has no notion of charge. The interstitial can rest in several forms. Form A is a pair of Te atoms 2.70 Å apart that share one Te2 site. Form B, which is 0.23 eV higher, is a pair of Te atoms 2.66 Å apart that share one Te1 site. Form C, which is 0.46 eV higher, is at (0.11, 0.39, 0.39), with 4 Pb at 2.94 to 3.09 Å and 4 Te at 3.19 to 3.51 Å. Form D, which is as low, is at (0.11, 0.11, 0.39), with 1 Sn at 2.79 Å and 3 Pb at 3.11 Å. Energies are counted from the interstitial's lowest form. The interstitial's lowest hops are one from form A to form A, in which 3 atoms move together, by 2.42, 1.10 and 1.10 Å, with its saddle at 0.01 eV; one from form A to form A, in which 3 atoms move together, by 1.98, 1.10 and 1.10 Å, at 0.10 eV; one from form A to form A, in which the interstitial only turns in place, 2 atoms moving by 1.05 and 0.88 Å, at 0.15 eV in the smaller cell; one from form A to form D, in which 2 atoms move together, by 1.60 and 1.57 Å, at 0.27 eV in the smaller cell; one from form A to form B, in which 3 atoms move together, by 2.48, 1.29 and 1.10 Å, at 0.32 eV. A saddle that is given only for the smaller cell couldn't be followed into the larger. Of 14 candidate hops, 6 were followed to a saddle, and 1 of those proved to be several hops in a row. As the potential relaxes them, without DFT, the hops that it followed to a saddle cross the crystal in all three directions at 0.27 eV, which fails a check and may be far off. That figure doesn't count as a value. Every barrier, place, length and energy here, but the perfect crystal's, comes from structures that the learned potential relaxed and DFT didn't. The potential's own figures are also in doubt, since the interstitial's forms shift against each other by 0.46 eV between supercells of 64 and 256 atoms. Within one search, any second potential only recalculates the energies, with no atom moved, and its figures aren't given here.", "In hindsight, the atoms don't move in step in the hop whose moves are 1.60 and 1.57 Å, though they're said to move together. At the top of its path, at least one of them has under a third of the fastest one's pace, for the length of its move."]}, "run_times": {"this_calculation": ["The learned potential PET-MAD, relaxations and nudged elastic bands for an interstitial's hops (65 atoms, at least 6 paths, minima and saddles relaxed again with 257 atoms): 11 min on 16 vCPUs (AMD EPYC)."]}}